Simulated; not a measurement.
{"formula": "CaSc4", "space_group": "I4/mmm", "property": "relaxed structure and formation energy", "method": {"name": "r²SCAN", "program": "dft", "known_error": "On alloys and other crystals with few anions or none in our tests, it missed measured formation enthalpies by 0.05 eV per atom and volumes by 1.5% on average. Its competing phases and elements may have used any of our builds. Put on one zero, their energies agreed within 0.13 meV per atom in nine of ten, but about one magnetic run in fifty ended in another state."}, "notes": ["The hull is built from a list of measured and predicted phases of these elements, in the same method. Most of those were relaxed by a learned potential and then loosely by DFT, which in a few left the potential's cell as it was.", "In our tests the cohesive energies of 22 transition metals missed by 0.4 eV per atom on average, and a compound carries its elements' errors in proportion.", "The states at the Fermi level are averaged over about 0.1 eV.", "A label such as Sc1 counts that element's sites, in the structure's order.", "The formation energy is relative to fcc Ca and hcp Sc (ferromagnetic in r²SCAN, unlike the real metal; the moments lower that metal by about 40 meV per Sc atom).", "Our list of phases has no other structure of this formula, so none was compared.", "r²SCAN can give a metal moments that are too large, or that the real one lacks, and can choose the wrong order."], "caution": "Some of these results are doubtful; see the notes after them.", "structure": {"cell": {"a": 3.46, "c": 23.353}, "sites": [["Sc", "4e", 0, 0, 0.2058], ["Sc", "4e", 0, 0, 0.3813], ["Ca", "2a", 0, 0, 0]], "relaxed_in": "r²SCAN", "before_relaxation": {"source": "a guess, made by putting other elements into a known structure and scaling its cell", "space_group": "I4/mmm", "cell": {"a": 3.361, "c": 23.35}, "sites": [["Sc", "4e", 0, 0, 0.1991], ["Sc", "4e", 0, 0, 0.4008], ["Ca", "2a", 0, 0, 0]]}}, "values": {"formation_energy_eV_per_atom": 0.113, "energy_above_hull_meV_per_atom": 113, "cohesive_energy_eV_per_atom": 3.53, "band_gap_eV": 0.0, "states_at_fermi_level_per_eV_per_atom": 0.49, "unenhanced_sommerfeld_coefficient_mJ_per_K2_per_mol_of_atoms": 1.16, "density_g_per_cm3": 2.61, "volume_Å3_per_atom": 27.96, "magnetic_order": "antiferromagnetic", "kind_of_order_is_decided_in_this_method": true, "net_moment_μB_per_formula_unit": 0.0, "dimensions_of_bonding": 3, "is_polar": false, "nearest_neighbours_Å": {"Sc–Sc": 3.18, "Ca–Ca": 3.46}, "neighbours": {"Sc1": "12 Sc (4 at 3.18, 4 at 3.20 and 4 at 3.46 Å) [cuboctahedron]", "Sc2": "8 Sc (4 at 3.18 and 4 at 3.46 Å) and 4 Ca at 3.70 Å", "Ca": "4 Ca at 3.46 Å and 8 Sc at 3.70 Å [cuboctahedron]"}, "lowest_mixture_of_other_formulas": [{"formula": "Sc", "share_of_atoms": 0.8}, {"formula": "Ca", "share_of_atoms": 0.2}], "energy_above_that_mixture_meV_per_atom": 113}, "notes_on_the_results": {"notes": ["DFT reaches this structure both by itself and after a learned potential has taken the relaxation's first steps. No distortion of lower symmetry was looked for, except any that an order of spins or orbitals brings, so the crystal may be unstable against one.", "The crystal's relaxation moved far from the starting structure."]}, "run_times": {"relaxation_and_ground_state": ["The learned potential PET-MAD, first guess at the structure, which DFT may not use (5 atoms): 13 s on 4 vCPUs (AMD EPYC).", "r²SCAN single point, 27 runs: from 7 s (5 atoms, 256 k-points, light settings) to 46 s (5 atoms, 675 k-points, spin-polarised) on 4 vCPUs, summing to 11 min.", "r²SCAN single point, 6 runs (spin-polarised): from 14 s (10 atoms, 196 k-points, light settings) to 53 s (20 atoms, 144 k-points, light settings) on 16 vCPUs (AMD EPYC), summing to 2.2 min.", "r²SCAN relaxation, 6 runs (5 atoms, spin-polarised): from 19 s (128 k-points, 5 steps) to 54 s (256 k-points, 6 steps) on 4 vCPUs, summing to 3.9 min.", "r²SCAN relaxation, 2 runs (10 atoms, 128 k-points, spin-polarised): 11 s (2 steps) and 19 s (7 steps) on 16 vCPUs (AMD EPYC).", "r²SCAN single point, 2 runs (5 atoms, 256 k-points, spin-polarised, light settings): 2.0 to 3.2 min each on 4 vCPUs.", "r²SCAN single point with band energies (10 atoms, 324 k-points, bands at 100 k-points, spin-polarised): 20 s on 16 vCPUs (AMD EPYC).", "Together these used 2.1 vCPU-hours."]}}